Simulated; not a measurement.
{"formula": "NaBrO4·H2O", "space_group": "C2/c", "property": "elastic stiffness", "method": {"name": "r²SCAN, from the stresses under strains of about 1% with the atoms relaxed, at 0 K", "program": "dft", "known_error": "In our tests of r²SCAN on semiconductors and insulators without moments, the bulk modulus was typically 6% from the measured one (167 crystals), and the shear modulus 4%, mostly too high (57)."}, "notes": ["The constants are the independent ones, in Voigt's notation, with x along a and y in the plane of a and b.", "The first three moduli are a polycrystal's, as Hill's means of Reuss's and Voigt's bounds, and they give the sound speeds and the Debye temperature. The hydrostatic bulk modulus is a single crystal's, in the limit of zero pressure. The minimum conductivity is Cahill's estimate of what vibrations alone would carry in the same solid fully disordered, at high temperature, and isn't the crystal's.", "An elastically stable crystal can still have unstable vibrations.", "The remaining notes are on the crystal's structure and ground state.", "The gap in r²SCAN is typically 20 to 30% too narrow, by our tests."], "structure": {"cell": {"a": 15.772, "b": 5.717, "c": 11.109, "beta": 111.29}, "sites": [["Na", "4c", 0.25, 0.25, 0], ["Na", "4e", 0, 0.573, 0.25], ["H", "8f", 0.1033, 0.5069, 0.5227], ["H", "8f", 0.1379, 0.339, 0.4414], ["Br", "8f", 0.1299, 0.0597, 0.2063], ["O", "8f", 0.0646, 0.1613, 0.6438], ["O", "8f", 0.0742, 0.3015, 0.1564], ["O", "8f", 0.1226, 0.5012, 0.4493], ["O", "8f", 0.1613, 0.0491, 0.363], ["O", "8f", 0.2182, 0.0514, 0.1651]], "relaxed_in": "r²SCAN", "starting_structure": "a measured one from the Crystallography Open Database"}, "values": {"bulk_modulus_GPa": 17.3, "shear_modulus_GPa": 8.4, "young_modulus_GPa": 21.7, "poisson_ratio": 0.29, "elastically_stable": true, "elastic_constants_GPa": {"C11": 22.6, "C12": 13.7, "C13": 11.0, "C22": 33.6, "C23": 13.8, "C33": 28.1, "C44": 8.1, "C55": 10.1, "C66": 9.6, "C15": -1.9, "C25": -4.3, "C35": -1.8, "C46": 1.1}, "density_g_per_cm3": 2.63, "hydrostatic_bulk_modulus_GPa": 16.6, "bulk_modulus_bounds_GPa": [16.6, 17.9], "shear_modulus_bounds_GPa": [8.2, 8.6], "universal_anisotropy_index": 0.33, "bulk_over_shear_modulus": 2.05, "young_moduli_along_x_y_z_GPa": [15.7, 22.2, 20.7], "linear_compressibilities_along_x_y_z_per_TPa": [28.8, 11.8, 19.4], "longitudinal_sound_speed_km_per_s": 3.29, "transverse_sound_speed_km_per_s": 1.79, "mean_sound_speed_km_per_s": 1.99, "debye_temperature_K": 253, "minimum_lattice_thermal_conductivity_W_per_m_K": 0.69}, "ground_state": {"method": "r²SCAN", "program": "dft", "energy_above_hull_meV_per_atom": 186, "magnetic_order": "none"}, "run_times": {"this_property": ["r²SCAN relaxation in a fixed cell for the elastic constants, 9 runs (36 atoms, 50 k-points): from 8 s (2 steps) to 35 s (6 steps) on 16 vCPUs (AMD EPYC), summing to 3.9 min."]}}